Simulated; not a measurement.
{"formula": "CaMgBe2H8", "space_group": "P-3", "property": "relaxed structure and formation energy", "method": {"name": "r²SCAN", "program": "dft", "known_error": "On compounds other than oxides and halides in our tests, it missed measured formation enthalpies by 0.06 eV per atom and volumes by 1.6% on average. Its competing phases and elements may have used any of our builds. Put on one zero, their energies agreed within 0.13 meV per atom in nine of ten, but about one magnetic run in fifty ended in another state."}, "notes": ["A learned potential took the relaxation's first steps, and DFT finished it. No distortion of lower symmetry was looked for, except any that an order of spins or orbitals brings, so the crystal may be unstable against one.", "The hull is built from a list of measured and predicted phases of these elements, in the same method. Most of those were relaxed by a learned potential and then loosely by DFT, which in a few left the potential's cell as it was.", "The formation energy leaves out zero-point energy, which matters with so much hydrogen.", "A label such as H1 counts that element's sites, in the structure's order.", "The formation energy is relative to fcc Ca, hcp Mg, hcp Be and H₂ molecules.", "Our list of phases has no other structure of this formula, so none was compared.", "The gap in r²SCAN is typically 20 to 30% too narrow, by our tests."], "structure": {"cell": {"a": 4.401, "c": 6.648}, "sites": [["Ca", "1a", 0, 0, 0], ["Mg", "1b", 0, 0, 0.5], ["Be", "2d", "1/3", "2/3", 0.2494], ["H", "2d", "1/3", "2/3", 0.0351], ["H", "6g", 0.0495, 0.3377, 0.3059]], "relaxed_in": "r²SCAN", "before_relaxation": {"source": "a calculated one from the Alexandria database", "space_group": "P-3", "cell": {"a": 4.361, "c": 6.658}, "sites": [["Ca", "1a", 0, 0, 0], ["Mg", "1b", 0, 0, 0.5], ["Be", "2d", "1/3", "2/3", 0.2502], ["H", "2d", "1/3", "2/3", 0.0355], ["H", "6g", 0.0386, 0.3386, 0.3057]]}}, "values": {"formation_energy_eV_per_atom": -0.314, "energy_above_hull_meV_per_atom": 5, "cohesive_energy_eV_per_atom": 2.82, "band_gap_eV": 4.51, "gap_is_direct": false, "least_direct_gap_eV": 4.81, "density_g_per_cm3": 1.35, "volume_Å3_per_atom": 9.29, "magnetic_order": "none", "dimensions_of_bonding": 3, "is_polar": false, "nearest_neighbours_Å": {"Be–H": 1.41, "Mg–H": 1.9, "Ca–H": 2.46}, "neighbours": {"Ca": "12 H (6 at 2.46 and 6 at 2.55 Å) [CaH₁₂ cuboctahedron]", "Mg": "6 H at 1.90 Å [MgH₆ octahedron, angles 79 to 101°]", "Be": "4 H (3 at 1.41 and 1 at 1.42 Å) [BeH₄ tetrahedron, angles 105 to 113°]", "H1": "1 Be at 1.42 Å and 3 Ca at 2.55 Å", "H2": "1 Be at 1.41 Å, 1 Mg at 1.90 Å and 1 Ca at 2.46 Å"}, "shortest_distances_of_other_pairs_Å": {"Ca–Be": 3.03, "Mg–Be": 3.04, "Ca–Mg": 3.32}, "lowest_mixture_of_other_formulas": [{"formula": "CaBeH4", "space_group": "P2_1/c", "share_of_atoms": 0.5, "formation_energy_eV_per_atom": -0.46, "structure_is_from": "Alexandria"}, {"formula": "MgBeH4", "space_group": "Pnma", "share_of_atoms": 0.5, "formation_energy_eV_per_atom": -0.179, "structure_is_from": "our own calculations"}], "energy_above_that_mixture_meV_per_atom": 5}, "notes_on_the_results": {"notes": ["Through its 12 H, Ca shares faces with 2 Mg, and edges with 6 Ca and 6 Be. Through its 6 H, Mg shares faces with 2 Ca, and corners with 6 Be. Through its 4 H, Be shares edges with 3 Ca, and corners with 3 Mg.", "No moments survive from a start with parallel spins.", "The band gap is indirect, from a point near k = (0.01, 0.09, 0.03) to M. The least direct gap lies at a point near k = (0.2, −0.18, 0.27). Here k is in the reciprocal axes of the conventional cell."]}, "run_times": {"relaxation_and_ground_state": ["The learned potential PET-MAD, first guess at the structure, which DFT may not use (12 atoms): 16 s on 4 vCPUs (AMD EPYC).", "r²SCAN single point, 2 runs (12 atoms): 6 s (81 k-points, spin-polarised) and 7 s (375 k-points) on 4 vCPUs (AMD EPYC).", "r²SCAN relaxation (12 atoms, 81 k-points, 7 steps): 8 s on 4 vCPUs (AMD EPYC).", "r²SCAN single point with band energies, 4 runs (12 atoms, 81 k-points): from 4 s (bands at 26 k-points) to 7 s (bands at 103 k-points) on 4 vCPUs (AMD EPYC), summing to 21 s.", "Together these used 3.9 vCPU-minutes."]}}